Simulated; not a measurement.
{"formula": "Cu2MoO4", "space_group": "Fd-3m", "property": "Seebeck coefficient against doping and temperature", "of": {"carriers": "electrons"}, "method": {"name": "Boltzmann equation at a constant relaxation time, on HSE06's bands with spin–orbit coupling, as our own script fitted them to its levels and r²SCAN's", "program": "The DFT code and BoltzTraP2 26.3.1", "known_error": "In our tests on 16 doped crystals with gaps under 1 eV in r²SCAN, it missed 66 measured coefficients by 20 μV/K in the median, and nine in ten by under 70."}, "notes": ["BoltzTraP2 interpolated the bands from 46 k-points that symmetry leaves distinct, and misses further points near the edges by about 3 meV.", "Each mass is that of one parabolic band with as many electrons and the same conductivity or Seebeck coefficient.", "While one sign of carrier conducts, the coefficient depends on how the relaxation time changes with energy, and not on its length. The second set of values has scattering in proportion to the density of states, which in doped crystals missed measurements by more, nearly always falling short, and sometimes had the wrong sign.", "Doping only moves the Fermi level in the static crystal's bands, which is crude at 10²¹ per cm³. Phonon drag and polarons are left out, and whether the crystal can be so doped or so heated isn't calculated.", "The remaining notes are on the crystal's structure and ground state.", "r²SCAN binds monovalent Cu in oxides too weakly against divalent Cu and the metal, by about 0.1 eV for each Cu atom in our test against measurement. So it makes Cu₂O unstable against CuO and Cu, though the real one is stable.", "r²SCAN puts Cu's and Ag's filled d levels too high, so such a compound's gap is typically 0.8 to 1.5 eV too narrow, and can close."], "caution": "Some of these results are doubtful; see the notes after them.", "values": {"net_doping_per_cm3": [1e+18, 1e+19, 1e+20, 1e+21], "seebeck_coefficient_microvolt_per_K": {"300 K": [-672, -475, -285, -148], "600 K": [-807, -609, -412, -228], "900 K": [-851, -653, -455, -259]}, "seebeck_coefficient_with_scattering_by_density_of_states_microvolt_per_K": {"300 K": [-582, -385, -192, -37], "600 K": [-703, -505, -309, -134], "900 K": [-776, -578, -380, -194]}, "conductivity_over_relaxation_time_1e18_per_ohm_m_s": {"300 K": [0.015, 0.15, 1.4, 11], "600 K": [0.01, 0.1, 1.0, 9.5], "900 K": [0.0083, 0.083, 0.83, 7.9]}, "undoped_seebeck_coefficient_microvolt_per_K": {"900 K": -523}, "undoped_seebeck_coefficient_with_scattering_by_density_of_states_microvolt_per_K": {"900 K": -721}, "undoped_conductivity_over_relaxation_time_1e18_per_ohm_m_s": {"900 K": 0.0001}, "undoped_carriers_of_each_sign_per_cm3": {"900 K": 8900000000000000.0}, "fermi_level_above_the_conduction_band_bottom_eV": {"300 K": [-0.13, -0.07, -0.01, 0.07], "600 K": [-0.34, -0.23, -0.11, 0.02], "900 K": [-0.58, -0.41, -0.23, -0.04]}, "conductivity_mass_in_electron_masses": {"300 K": [1.9, 1.9, 2.0, 2.5], "600 K": [2.7, 2.7, 2.8, 3.0], "900 K": [3.4, 3.4, 3.4, 3.6]}, "seebeck_mass_in_electron_masses": {"300 K": [4.0, 4.0, 4.2, 6.0], "600 K": [5.7, 5.7, 5.7, 6.1], "900 K": [5.3, 5.3, 5.3, 5.3]}, "highest_power_factor_over_relaxation_time_1e10_W_per_m_K2_s": {"300 K": 25, "600 K": 49, "900 K": 53}, "doping_at_that_power_factor_per_cm3": {"300 K": 1e+21, "600 K": 1e+21, "900 K": 1e+21}, "seebeck_coefficient_at_that_power_factor_microvolt_per_K": {"300 K": -148, "600 K": -228, "900 K": -259}, "gap_of_these_bands_eV": 1.94}, "structure": {"origin_choice": 2, "cell": {"a": 8.577}, "sites": [["Cu", "16c", 0, 0, 0], ["Mo", "8b", 0.375, 0.375, 0.375], ["O", "32e", 0.2531, 0.2531, 0.2531]], "relaxed_in": "r²SCAN", "starting_structure": "a calculated one from the Open Quantum Materials Database"}, "ground_state": {"method": "r²SCAN", "program": "dft", "energy_above_hull_meV_per_atom": 104, "magnetic_order": "none"}, "notes_on_the_results": {"notes": ["The bands are r²SCAN's, corrected by a fit to HSE06's own levels at 34 k-points. Near the edges the fit misses a point that is left out of it by about 2 meV, on average.", "The bands have a gap of 1.94 eV, against a gap of 1.00 eV in r²SCAN with spin–orbit coupling.", "Within 0.3 eV of their bottom, the conduction bands have minima at Γ (one valley, shared by 2 bands) and at X (3 valleys, 0.12 eV higher). Valleys with a barrier of under 15 meV between them count as one.", "The undoped values hang on the gap, and the coefficient above all on the assumption that electrons and holes have the same relaxation time. At 900 K they hold only for a perfect crystal, since a real one's defects can outnumber so few carriers. At 900 K the coefficient can be tens of μV/K off, since the sums count no state over 18 kT from the Fermi level. At 300 and 600 K the gap is too wide for the sums to give them.", "The highest power factor is sought among the dopings of 10¹⁷ to 10²¹ per cm³ that give the coefficient the carriers' own sign, and leave the Fermi level within 0.5 eV of the gap. At 300, 600 and 900 K it is still rising at one of those limits."]}, "run_times": {"this_property": ["r²SCAN+SOC single point with band energies, 2 runs (14 atoms, 4×4×4 k-mesh): 10 s (bands at 16 k-points) and 14 s (bands at 63 k-points) on 16 vCPUs (AMD EPYC).", "r²SCAN+SOC single point with band energies, 2 runs (14 atoms, 4×4×4 k-mesh): 14 s (bands at 4 k-points) and 15 s (bands at 7 k-points) on 4 vCPUs (AMD EPYC).", "Gaussian-process model of a hybrid's correction to the bands, 3 runs: 2 s each on 4 vCPUs (AMD EPYC), summing to 6 s.", "HSE06+SOC single point with band energies, 2 runs (14 atoms, 3×3×3 k-mesh, light settings): 70 s (bands at 12 k-points) and 96 s (bands at 18 k-points) on 16 vCPUs (AMD EPYC).", "BoltzTraP2, band interpolation and Boltzmann transport (14 atoms, 19 bands, 46 irreducible k-points): 11 s on 4 vCPUs (AMD EPYC).", "BoltzTraP2, band interpolation and search for valleys (14 atoms, 19 bands, 46 irreducible k-points): 4 s on 4 vCPUs (AMD EPYC).", "Together these used 54 vCPU-minutes."]}}